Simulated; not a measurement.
{"material": "Im-3m Mo(110) on Cmcm Y₃Ge₄(001)", "family": "joints between two conductors", "design": {"substrate": "Y3Ge4", "film": "Mo", "fit": 1}, "method": "One abrupt interface between two stoichiometric slabs in vacuum, at 0 K, with the film strained to the substrate. Indices are on the axes of each space group's standard setting. Each crystal was relaxed beforehand in r²SCAN+rVV10 in VASP. The learned potential PET-MAD ranked its faces and endings, and with D3 chose the arrangement, and but for magnetic metals and some other magnets set the film's thinning and inner displacements and each slab's far face, which DFT holds as they are. r²SCAN+rVV10 in our DFT code (PAW, 480 eV, dipole correction) relaxed up to 6 Å on each side of the interface, and the same atoms of each slab alone, for up to three pairs of endings. The values are those of the pair with the highest work of separation less the cost of its two cuts, which is the potential's less what the bare slabs gain in DFT.", "check_against_measurements": {"summary": "The works were compared with published values for 30 pairs. The 6 pairs of solid elements, whose values rest on estimated surface energies, were 0.27 J/m² off (root mean square), but the 24 of a metal on a carbide, nitride or boride, mostly measured as liquid drops and then raised by 28% (the median by which the solid metals' calculated surface energies exceed their liquids' measured surface tensions), were 1.3 J/m² too high on average, and their differences hardly beat predicting none (1.15 against 1.26 J/m²). The work functions of 41 faces, nearly all of elements, were 0.31 eV off, and 0.11 eV too low on average. Works between other compounds, and the distance, are unchecked. About a fifth of the library was added after this comparison: most of its magnets, ordered alloys and semimetals, every crystal of over 24 atoms, and those with Pr, Nd or a noble gas.", "properties": {"work of separation": {"bar": "missed, with an error in a change of 1.18 J/m², against a bar of 0.45 and 1.44 for predicting no change", "least_change_taken_as_resolved": "1.45 J/m²"}, "contact potential": {"bar": "missed, with an error in a change of 0.41 eV, against a bar of 0.30 and 0.82 for predicting no change", "least_change_taken_as_resolved": "0.45 eV"}}}, "warnings": ["Nothing tests how far the two crystals would react in time, or whether this interface could be grown. Other faces, endings or oxygen contents can give very different values."], "substrate": {"formula": "Y3Ge4", "space_group": "Cmcm", "lattice_lengths_A": [4.066, 10.633, 14.208], "face": "(001)", "cells_in_the_ending": 1, "outer_planes_before_relaxing": "Ge, YGe at 1.5 Å", "on_the_relaxed_bare_face": "each element's outermost atom lies at a depth of 0.0 Å for Ge and 1.1 Å for Y", "bare_work_function_eV": 4.38}, "film": {"formula": "Mo", "space_group": "Im-3m", "lattice_lengths_A": [3.149, 3.149, 3.149], "face": "(110)", "cells_in_the_ending": 1, "outer_planes_before_relaxing": "Mo, Mo at 2.2 Å", "note": "The lattice lengths are the unstrained crystal's, and the bare levels the strained film's.", "bare_work_function_eV": 4.61}, "fit": "6 cells of Mo(110) on 2 of Y₃Ge₄(001), with [1-1-1] along [1-10], in 43.2 Å² and 64 atoms; the film is strained by +4.4% and −1.5% in the plane and −1.2% along its normal", "values": {"work_of_separation_J_per_m2": 3.27, "shortest_distance_across_A": 2.48, "contact_potential_eV": 0.23}, "standard_errors": {"work_of_separation_J_per_m2": 0.07, "contact_potential_eV": 0.7, "shortest_distance_across_A": 0.05}, "definitions": {"work_of_separation_J_per_m2": "The energy to part the interface into two relaxed slabs, with the film still strained.", "shortest_distance_across_A": "The shortest distance between an atom of the substrate and one of the film.", "contact_potential_eV": "The film's work function less the substrate's, on the bare faces that join.", "standard_errors": "Rough allowances for tied endings, a field in a slab, charge in r²SCAN's bands or a semimetal's gap on the k-mesh. They aren't statistical, and leave out the method's own error."}, "search": ["the learned potential PET-MAD, with D3's dispersion, relaxed 30 placings of 3 pairs of endings, and has a work of separation of 3.24 J/m² for this one", "Y₃Ge₄ ends, before relaxing and in one cell of its face, in Ge, YGe at 1.5 Å"], "other_endings": ["in the same DFT with Y₃Ge₄ ending in YGe, Ge at 1.5 Å, YGe at 3.0 Å, which ranks 0.01 J/m² behind: contact potential +0.53 eV and work of separation 3.35 J/m², with a bare work function of 4.08 eV for Y₃Ge₄ and Mo–Ge nearest across (its joined cell's furthest atom, of Ge, moved 1.00 Å)", "in the same DFT with Y₃Ge₄ ending in YGe, YGe at 2.2 Å, which ranks 0.14 J/m² behind: contact potential +1.64 eV and work of separation 3.12 J/m², with a bare work function of 2.97 eV for Y₃Ge₄ and Mo–Ge nearest across (its joined cell's furthest atom, of Ge, moved 0.65 Å)", "another pair of endings ties with the first, in this ranking or in the potential's alone, so its values could have come first"], "bonding": "shortest distance across 2.48 Å (Mo–Ge, the film's atom first); contacts within 1.17 times their covalent radii and 0.7 Å of both atoms' shortest: Mo–Ge 23.1 per nm² at 2.48–3.04 Å, Mo–Y 4.6 per nm² at 2.99–3.14 Å", "structure": {"cell_A": [[-2.033, 5.317, 0.0], [-6.1, -5.317, 0.0], [0.0, 0.0, 38.4]], "symbols": "Y Ge Y Ge Ge Y Ge Y Ge Y Ge Ge Y Ge Y Ge Y Ge Ge Y Ge Y Ge Y Ge Ge Y Ge Mo Mo Mo Mo Mo Mo Mo Mo Mo Mo Mo Mo Mo Mo Mo Mo Mo Mo Mo Mo Mo Mo Mo Mo Mo Mo Mo Mo Mo Mo Mo Mo Mo Mo Mo Mo", "substrate_atoms": 28, "positions_from_the_learned_potential_A": [[-2.03, 1.81, 6.73], [-6.1, -1.36, 6.74], [-2.03, 4.75, 8.79], [-6.1, -2.96, 8.76], [-6.1, -1.3, 10.82], [-2.03, 1.78, 10.97], [-4.07, -0.0, 12.35], [-6.1, -1.8, 13.73], [-2.03, 1.28, 13.9], [-6.14, -4.85, 15.86], [-2.02, 2.9, 15.9], [-2.06, 1.27, 18.18], [-6.1, -1.89, 18.09], [-4.14, 0.13, 18.93], [-4.06, -3.5, 6.73], [-2.04, -1.36, 6.74], [-4.07, -0.57, 8.79], [-4.06, 2.36, 8.76], [-2.03, -1.3, 10.82], [-4.07, -3.54, 10.97], [0.0, 0.0, 12.35], [-4.07, 3.51, 13.73], [-6.1, 1.28, 13.9], [-4.02, 0.49, 15.89], [-4.08, -2.36, 15.84], [-6.08, 1.31, 17.74], [-4.08, 3.42, 18.1], [-6.0, -5.11, 18.83], [-3.19, -2.36, 31.67], [-6.07, 1.63, 29.6], [-3.19, -2.36, 27.38], [-6.06, 1.63, 25.2], [-3.17, -2.37, 22.98], [-6.09, 1.65, 20.58], [-4.21, 0.3, 31.67], [-5.05, -1.03, 29.6], [-4.21, 0.3, 27.38], [-5.05, -1.03, 25.19], [-4.24, 0.33, 22.98], [-5.03, -1.1, 20.92], [-1.5, 0.3, 31.67], [-2.34, -1.03, 29.6], [-1.49, 0.3, 27.38], [-2.36, -1.03, 25.19], [-1.5, 0.31, 23.0], [-2.31, -0.99, 20.92], [-6.92, 0.3, 31.67], [-1.66, 4.29, 29.6], [-6.92, 0.3, 27.38], [-1.66, 4.29, 25.19], [-6.92, 0.32, 22.96], [-1.64, 4.24, 20.94], [-2.51, 2.96, 31.67], [-3.36, 1.63, 29.6], [-2.51, 2.96, 27.38], [-3.36, 1.63, 25.21], [-2.51, 2.96, 23.05], [-3.36, 1.7, 20.84], [-5.9, -2.36, 31.67], [-0.65, 1.63, 29.6], [-5.9, -2.36, 27.38], [-0.64, 1.63, 25.21], [-5.87, -2.39, 23.0], [-0.72, 1.68, 20.84]], "relaxed_positions_A": [[-2.03, 1.81, 6.73], [-6.1, -1.36, 6.74], [-2.03, 4.75, 8.79], [-6.1, -2.96, 8.76], [-6.1, -1.3, 10.82], [-2.03, 1.78, 10.97], [-4.07, 0.0, 12.35], [-6.1, -1.8, 13.73], [-2.03, 1.28, 13.9], [-6.11, -4.85, 15.84], [-2.02, 2.87, 15.94], [-2.05, 1.31, 18.17], [-6.07, -1.84, 18.07], [-4.12, 0.12, 18.94], [-4.06, -3.5, 6.73], [-2.04, -1.36, 6.74], [-4.07, -0.57, 8.79], [-4.06, 2.36, 8.76], [-2.03, -1.3, 10.82], [-4.07, -3.54, 10.97], [0.0, 0.0, 12.35], [-4.07, 3.51, 13.73], [-6.1, 1.28, 13.9], [-4.04, 0.49, 15.87], [-4.07, -2.38, 15.84], [-6.06, 1.34, 17.76], [-4.06, 3.46, 18.09], [-5.98, -5.05, 18.84], [-3.24, -2.33, 31.71], [-6.12, 1.66, 29.64], [-3.24, -2.33, 27.42], [-6.12, 1.66, 25.2], [-3.23, -2.35, 22.99], [-6.11, 1.67, 20.63], [-4.25, 0.33, 31.71], [-5.1, -1.0, 29.64], [-4.25, 0.33, 27.42], [-5.1, -1.0, 25.2], [-4.27, 0.35, 23.02], [-5.09, -1.03, 20.95], [-1.54, 0.33, 31.71], [-2.39, -1.0, 29.64], [-1.54, 0.33, 27.42], [-2.4, -1.0, 25.21], [-1.55, 0.34, 23.02], [-2.38, -0.96, 20.92], [-6.97, 0.33, 31.71], [-1.71, 4.32, 29.64], [-6.96, 0.33, 27.42], [-1.71, 4.31, 25.21], [-6.97, 0.35, 22.99], [-1.71, 4.26, 20.94], [-2.56, 2.99, 31.71], [-3.41, 1.66, 29.64], [-2.56, 2.99, 27.42], [-3.41, 1.66, 25.21], [-2.56, 2.99, 23.06], [-3.39, 1.72, 20.86], [-5.95, -2.33, 31.71], [-0.7, 1.66, 29.64], [-5.95, -2.33, 27.42], [-0.69, 1.65, 25.21], [-5.93, -2.35, 23.02], [-0.74, 1.71, 20.84]], "largest_force_eV_per_A": 0.068}, "run_times": ["structure search with the learned potential PET-MAD and D3 (64 atoms): 95 s on 16 vCPUs (Intel Xeon).", "r²SCAN+rVV10 relaxation of a slab in our DFT code, 7 runs (28 to 64 atoms): 29 to 217 s each on 16 vCPUs (AMD EPYC).", "r²SCAN+rVV10 single point of a slab in our DFT code, 7 runs (28 to 64 atoms): 27 to 128 s each on 16 vCPUs (AMD EPYC)."]}